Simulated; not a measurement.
{"formula": "ZnNiCoF6", "space_group": "P-31c", "property": "magnetic ordering temperature, exchange couplings and magnons", "method": {"name": "r²SCAN+U (U = 2.4 eV on Ni and 2.3 eV on Co) fit to collinear orders' energies, with a classical Monte Carlo", "program": "The DFT code and UppASD 6.0.2", "known_error": "On oxides and fluorides with a U it was mostly too low, and came within a quarter of the measured ordering temperature for 7 of 9 in our first test but only 1 of 11 in a second, where it gave 0.1 to 2 times the measured one, and it was far too high for a ferromagnetic iodide."}, "notes": ["The couplings are from the energies of collinear orders, with the relaxed crystal held. 12 runs were made, in cells of up to 36 atoms. The k-meshes have 24 to 48 points.", "In a ferrimagnet the Curie–Weiss temperature describes only the susceptibility far above the transition, and says little about the transition itself.", "The magnons are from linear spin-wave theory without anisotropy.", "The Curie–Weiss temperature is much rougher than an ordering temperature, and can have the wrong sign where couplings compete.", "A coupling's neighbours are the number of such pairs that an atom of its first site has, on average.", "With a U the couplings and magnons may still be too strong. Classical spins order too low, which can hide that in the temperature.", "The remaining notes are on the crystal's structure and ground state.", "In our tests on five chlorides and bromides, the gap in r²SCAN with a U was up to 1.5 eV too narrow. We have tested no fluoride, whose gap may be several eV too narrow.", "r²SCAN+U can choose the wrong magnetic order, or give one to a crystal that really has none."], "caution": "Some of these results are doubtful; see the notes after them.", "values": {"curie_temperature_K": 40, "mean_field_temperature_K": 57, "curie_weiss_temperature_K": -56, "model_keeps_the_order": true, "magnon_bandwidth_meV": 15, "spin_wave_stiffness_meV_Å2": 123, "exchange_stiffness_pJ_per_m": 0.49, "mean_spins_with_what_they_induce_μB": {"Ni": 2.0, "Co": 3.0}, "chief_couplings": [{"pair": "Ni–Co", "distance_Å": 3.69, "neighbours": 6, "spins": "opposed", "J_meV": -2.54}, {"pair": "Ni–Co", "distance_Å": 6.34, "neighbours": 6, "spins": "opposed", "J_meV": -0.01}, {"pair": "Ni–Ni", "distance_Å": 6.76, "neighbours": 6, "spins": "parallel", "J_meV": -0.17}]}, "structure": {"cell": {"a": 5.154, "c": 8.751}, "sites": [["Zn", "2c", "1/3", "2/3", 0.25], ["Ni", "2b", 0, 0, 0], ["Co", "2d", "2/3", "1/3", 0.25], ["F", "12i", -0.0026, 0.3284, 0.6273]], "relaxed_in": "r²SCAN+U (U = 2.4 eV on Ni and 2.3 eV on Co)", "starting_structure": "a calculated one from the Alexandria database"}, "ground_state": {"method": "r²SCAN+U", "program": "dft", "energy_above_hull_meV_per_atom": 36, "magnetic_order": "ferrimagnetic"}, "notes_on_the_results": {"notes": ["They are fitted to E = −Σ J e·e over pairs of unit vectors, so a positive J favours parallel spins. There are 7 couplings, out to 6.8 Å, which take in those of longer bonds. Of the couplings, 4 are too small to tell from none, and taken as none. The fit has no separate term for one bond within that reach, at 6.76 Å, so its coupling is either missing or taken in by others. The fit misses the energies by 0.02 meV per spin, where those energies span 15 meV per spin.", "All of one atom's couplings add up to: Ni +14.3, Co +15.3 meV. In such a sum each counts as positive where it favours this order. In the model, parallel spins lie 15 meV per spin above this order, with the structure held.", "In the model this order is stable against every small turn, so no spiral, canting or other order lies lower.", "With the same couplings, quantum spins that all had one S would have mean-field and Curie–Weiss temperatures (S + 1)/S times as large as these classical ones. But the model's moments differ in size, and if the real spins do too, no such factor holds."]}, "run_times": {"this_property": ["r²SCAN+U single point, 5 runs (18 atoms, 48 k-points, spin-polarised): 9 to 26 s each on 4 vCPUs (AMD EPYC), summing to 87 s.", "r²SCAN+U single point, 7 runs (36 atoms, 24 k-points, spin-polarised): 13 to 28 s each on 16 vCPUs (AMD EPYC), summing to 2.2 min.", "UppASD, classical Heisenberg Monte Carlo temperature scan with the model's ground state and spin waves (4 spins and 30 couplings per cell, supercells of some thousands of spins): 19 s on 16 vCPUs (AMD EPYC).", "Together these used 46 vCPU-minutes."]}}